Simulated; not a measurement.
{"formula": "KEuBr3", "space_group": "Cmcm", "property": "Bader charges", "method": {"name": "r²SCAN+rVV10, with Bader's analysis of the density", "program": "our DFT code", "known_error": "In our tests on over 100 crystals, our DFT code's and VASP's mean charges of an element differed by 0.01 e in the median, and by about 0.3 e at most, in perchlorates, where our DFT code's match a calculation with all the electrons."}, "notes": ["A Bader charge is not an oxidation state: in a salt it's usually smaller, and in an alloy it also counts how the atoms share the space.", "Our own script averages the atoms' charges, and gives any maximum of the density on a bond between two like atoms of a non-metal or metalloid to those atoms.", "The remaining notes are on the crystal's structure and ground state.", "r²SCAN can make the volume of a compound of divalent Eu 5% too small.", "r²SCAN puts europium's filled 4f states too high, so the real gap may be much wider than r²SCAN's.", "r²SCAN+rVV10 can choose the wrong magnetic order, or give one to a crystal that really has none."], "caution": "The crystal's structure or ground state is in some doubt; see the notes after the results.", "structure": {"cell": {"a": 4.357, "b": 14.102, "c": 10.982}, "sites": [["K", "4c", 0, 0.2504, 0.25], ["Eu", "4a", 0, 0, 0], ["Br", "4c", 0, 0.9198, 0.25], ["Br", "8f", 0, 0.36, 0.562]], "relaxed_in": "r²SCAN+rVV10", "starting_structure": "a calculated one, made by putting other elements into a structure from the Materials Project or the Crystallography Open Database and relaxing it with the learned potential PET-OMat"}, "values": {"mean_charges_e": {"K": 0.85, "Eu": 1.53, "Br": -0.79}, "mean_basin_volumes_Å3": {"K": 21.9, "Eu": 21.1, "Br": 41.9}}, "ground_state": {"method": "r²SCAN+rVV10", "program": "our DFT code", "energy_above_hull_meV_per_atom": 25, "magnetic_order": "ferromagnetic", "kind_of_order_is_decided_in_this_method": false}, "notes_on_the_results": {"notes": ["The remaining notes are on the crystal's structure and ground state.", "Learned potentials relaxed some other structures of this formula and put them higher, and DFT didn't calculate them, so one may still be lower.", "The magnetic order is undecided, since the lowest states are too close to rank with confidence.", "The gap depends on the order: in r²SCAN+rVV10 and on the same k-points, another state, with opposed spins and no net moment, has a gap that is 0.11 eV wider."]}, "run_times": {"this_property": ["Our DFT code, r²SCAN+rVV10 single point with Bader charges (10 atoms, 160 k-points, spin-polarised): 45 s on 16 vCPUs (Intel Xeon)."]}}